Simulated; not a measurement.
{"step": "CH3C(C)CCH3* → CH3C(C)CCH2* + H*", "face": "CsCl-type RuSi(110)", "about": "Part of a network of reactions for the thermal atomic layer deposition of RuSi on itself. The slab was cut from the crystal at rev-vdW-DF2's lattice (a = 2.931 Å), and is 6.3 Å thick, with its lowest 50% of atoms held and Ru and Si outermost. In rev-vdW-DF2 it had the lowest surface energy of 8 endings of 5 low-index faces that aren't polar, each in its smallest cell, at chemical potentials midway between those of the film's equilibria with its two neighbouring solids. In rev-vdW-DF2's tests of this slab with Cl, CO and an adatom, a finer k-mesh than the energies' moved an energy of adsorption by up to 0.03 eV (1.5%), a wider cell (where the site was the same) by 0.02 eV (1.1%), and more held layers by 0.04 eV (2.2%), where the percentages are of those energies' mean size. The film is taken to be this form of the crystal, though it may grow in another, or be amorphous.", "method": "Plane-wave PAW DFT in our DFT code. rev-vdW-DF2 made the structures and vibrations, from starts that learned potentials proposed, and r²SCAN+rVV10, optB88-vdW and RPBE are single points on those structures. optB88-vdW is close kin to rev-vdW-DF2, so their agreement shows little, and RPBE has no dispersion, so it binds large fragments too weakly. A star marks what is adsorbed. Each fragment is alone in its cell on a clean face, where a film that grows is crowded and rough. Energies are electronic, with no zero-point energy unless they say so. The slab is Ru32Si32, with its lowest 32 atoms held, in a cell of 0.97 nm² by 25 Å, with a dipole correction. Its k-mesh is 2×2 shifted for structures and 3×3 for energies, which are extrapolated from a Gaussian smearing of 0.2 eV. Each energy had a search for lower electronic states. rev-vdW-DF2's also tested for a magnet, and the other methods have spin only where it found one. Wavenumbers are with the slab held still, so by the reduced mass the stretch of a bond to one of its atoms is too low, by up to about half where that atom is much the lighter. Reactants and products are each at their lowest found, and apart, from runs that aren't among those timed here. Atoms count as bonded within 1.22 times the sum of their covalent radii plus 0.1 Å, and hollows of different stacking aren't told apart.", "search": "The learned potential PET-MAD began 18 scans and 40 guesses with the bonds half made, and refined the lowest, which it also tried at 24 other places. Another learned potential climbed from 32 copies of the lowest tops. DFT tried 1 of the lowest paths, and a lower one may exist. Moves between sites and conformers are taken to be faster than the step. One calculator jumped between all these structures, which is the likely cause of any warning on its trajectory's energy.", "known_errors": ["Against 15 barriers of small molecules on Ru, Rh, Ir and NiAl, derived from measurements (three are those of functionals that match molecular beams, one of them RPBE), the mean absolute error was 0.41 eV (46% of the mean size) in rev-vdW-DF2, 0.50 (55%) in r²SCAN+rVV10, 0.35 (39%) in optB88-vdW and 0.16 (18%) in RPBE. On average rev-vdW-DF2 put the 7 from the gas 0.56 eV (77%) too low, the 5 splittings on the surface 0.29 eV (31%) too low and the 3 recombinations 0.28 eV (22%) too high. In rev-vdW-DF2, 29 differences between them of over 0.2 eV (0.87 on average) were 58% off, and 86% had the right sign. So rev-vdW-DF2 missed our pass mark (0.2 eV and 25%, with differences under 50% off and 85% right in sign). RPBE met it. Trends between faces are barely tested. No measured case had a halogen, a precursor or a large ligand, or was on Mo or a silicide.", "A random 162 steps were searched again on PET-MAD alone, about three times as hard and from another seed. In rev-vdW-DF2 its top was over 0.1 eV lower (about 14% of a typical barrier) in 24, and that much higher in 11. Only 10 of the lower ones were converged saddles that lead to the products, and those were at most 0.5 eV lower.", "As a test of the program alone, VASP made r²SCAN+rVV10 single points on the same structures for 1099 steps of smaller fragments without spin. Its barriers differed from our DFT code's by a mean 0.004 eV (0.6% of their mean size), and by at most 0.03."], "outcome": "The top is a saddle that was converged on DFT's forces, with a negative curvature along its mode. DFT relaxations from its two sides gave the structures before and after it. Those could stop at 0.05 eV/Å, so either may be a shelf and no true minimum.", "top_above_the_reactants_eV": {"rev-vdW-DF2": 0.67, "r²SCAN+rVV10": 0.63, "optB88-vdW": 0.87, "RPBE": 0.94, "range": "0.31 eV, 40% of their mean size (0.24 eV without RPBE)"}, "reaction_energy_eV": {"rev-vdW-DF2": 0.27, "r²SCAN+rVV10": 0.25, "optB88-vdW": 0.43, "RPBE": 0.55, "range": "0.30 eV, 80% of their mean size (0.18 eV without RPBE)", "signs": "agree"}, "rates": {"about": "By transition-state theory, at kT/h over the highest in free energy of the top and the two sides, with no tunnelling, diffusion or count of equivalent paths. Where two fragments meet, a constant is per site, and is to be multiplied by both coverages. The adsorbate's atoms vibrate harmonically on a rigid slab, with imaginary modes and those under 50 cm⁻¹ raised to that, which understates the entropy of what is loosely bound.", "°C": [200, 300, 400], "forward": {"rev-vdW-DF2_zero_point_change_to_the_top_eV": -0.14, "rev-vdW-DF2_prefactor_over_the_top_at_300_°C_per_s": "2.7e+12", "log10_rate_constant_per_s": {"rev-vdW-DF2": [6.7, 7.8, 8.5], "r²SCAN+rVV10": [7.2, 8.1, 8.8], "optB88-vdW": [4.6, 6.0, 7.0], "RPBE": [3.9, 5.4, 6.5], "range": [3.3, 2.7, 2.3], "range_without_RPBE": [2.6, 2.1, 1.8]}}, "backward": {"rev-vdW-DF2_zero_point_change_to_the_top_eV": 0.01, "rev-vdW-DF2_prefactor_over_the_top_at_300_°C_per_s": "4.4e+12", "log10_rate_constant_per_s": {"rev-vdW-DF2": [8.2, 9.0, 9.6], "r²SCAN+rVV10": [8.4, 9.2, 9.7], "optB88-vdW": [7.8, 8.6, 9.2], "RPBE": [8.3, 9.1, 9.6], "range": [0.6, 0.6, 0.5], "range_without_RPBE": [0.6, 0.6, 0.5]}}}, "in_rev-vdW-DF2": {"apart": {"CH3C(C)CCH3*": "C to 2 Ru and 1 Si; C to 1 Ru; C to 1 Ru and 1 Si", "CH3C(C)CCH2*": "C to 2 Ru and 1 Si; C to 1 Ru (×2); C to 1 Ru and 1 Si", "H*": "H to 1 Ru"}, "along_the_path": {"before": {"eV_against_the_top_on_the_structures_mesh": -0.54, "parting_C8–H11_Å": 1.1, "bonded": "C to 2 Ru and 1 Si; C to 1 Ru; C to 1 Ru and 1 Si"}, "top": {"eV_against_the_top_on_the_structures_mesh": 0.0, "parting_C8–H11_Å": 1.68, "bonded": "C to 2 Ru and 1 Si; C to 1 Ru (×2); C to 1 Ru and 1 Si; H to 1 Ru"}, "after": {"eV_against_the_top_on_the_structures_mesh": -0.13, "parting_C8–H11_Å": 2.29, "bonded": "C to 2 Ru and 1 Si; C to 1 Ru (×2); C to 1 Ru and 1 Si; H to 1 Ru and 1 Si"}}, "at_the_top": {"bonds_to_the_slab_Å": {"C1–Si(s)": [1.83], "C1–Ru(s)": [2.11, 2.13], "C2–Ru(s)": [2.19], "C7–Si(s)": [1.91], "C7–Ru(s)": [2.33], "C8–Ru(s)": [2.3], "H11–Ru(s)": [1.64]}, "own_bonds_Å": {"C1–C2": 1.44, "C2–C3": 1.51, "C2–C7": 1.46, "C7–C8": 1.46}, "bader_charge_e": -1.83, "bader_charges_e": {"C1": -1.04, "C2": -0.05, "C3": 0.03, "C7": -0.74, "C8": -0.12}, "work_function_eV": {"clean": 5.14, "with_it": 4.44}, "d_band_centre_of_the_bonded_atoms_when_clean_eV": -1.33, "largest_move_of_a_slab_atom_Å": 0.31, "wavenumbers_cm-1": "693i 132 168 178 251 305 355 368 391 442 509 559 596 659 782 853 974 1004 1051 1103 1134 1254 1295 1350 1414 1428 1440 1931 2928 2982 2993 3024 3050", "structure_Å": "C1 0.00 0.00 1.05; C2 -0.35 -1.11 1.89; C3 0.46 -1.47 3.11; H4 0.71 -2.54 3.17; H5 1.41 -0.91 3.11; H6 -0.10 -1.20 4.02; C7 -1.52 -1.88 1.49; C8 -1.89 -3.15 2.11; H9 -2.95 -3.25 2.38; H10 -1.25 -3.46 2.95; H11 -1.48 -4.69 1.56; Si(s) -1.14 0.95 -0.02; Ru(s) 0.14 -1.76 -0.14; Ru(s) 1.68 0.64 -0.06; Si(s) -2.70 -1.40 0.07; Ru(s) -1.69 -4.12 0.04"}}, "run_times": ["a search for a fragment's poses with the learned potential PET-MAD (75 atoms): 464 s on 16 vCPUs (Intel Xeon).", "a search for a step's saddles with the learned potential PET-MAD (75 atoms): 576 s on 16 vCPUs (AMD EPYC).", "rev-vdW-DF2 search for a saddle and its ends in our DFT code, with the learned potential PET-MAD choosing the steps (75 atoms): 359 s on 16 vCPUs (Intel Xeon).", "rev-vdW-DF2 relaxation of a slab in our DFT code (64 atoms): 22 s on 16 vCPUs (AMD EPYC).", "rev-vdW-DF2 single point on a slab in our DFT code, with a search for lower electronic states, 3 runs (64 to 75 atoms): 13 to 371 s each on 16 vCPUs (AMD EPYC, Intel Xeon).", "r²SCAN+rVV10 single point on a slab in our DFT code, with a search for lower electronic states, 2 runs (64 to 75 atoms): 79 to 91 s each on 16 vCPUs (AMD EPYC).", "optB88-vdW single point on a slab in our DFT code, with a search for lower electronic states, 2 runs (64 to 75 atoms): 22 to 38 s each on 16 vCPUs (AMD EPYC).", "RPBE single point on a slab in our DFT code, with a search for lower electronic states, 2 runs (64 to 75 atoms): 19 to 38 s each on 16 vCPUs (AMD EPYC, Intel Xeon).", "searches for saddles and their ends with a learned potential, and not DFT (75 atoms): 18 s on one shared H100.", "rev-vdW-DF2 force constants of an adsorbate by finite differences in our DFT code, 2 runs (75 atoms): 454 to 547 s each on 16 vCPUs (AMD EPYC, Intel Xeon)."]}